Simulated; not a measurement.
{"formula": "Ta2Ni3S8", "space_group": "Pbam", "property": "point defect", "of": {"defect": "Cl on S's site", "site": ["S", "4h", 0.0788, 0.3604, 0.5]}, "method": {"name": "DD-RSH-CAM supercell at one k-point, with the atoms held where r²SCAN left them after a search in PBEsol, and corrected for its size", "program": "VASP 6.6.1, with our DFT code for the band gap and the permittivities, and pydefect 0.10.1 for the correction", "known_error": "Seventeen donors' levels were 0.19 eV from measured ones on average, but the six deeper than 0.1 eV were 0.4 off and the worst 1.7."}, "notes": ["VASP then ran DD-RSH-CAM on three of the defect's structures and on the perfect cell, with the atoms held. Those are the states that were stable in r²SCAN or might become so, and the hybrid hasn't tested any other charge. The valence-band top is the perfect cell's highest level, moved by r²SCAN's step from its k-point to the true top, and the gap of 0.9 eV is DD-RSH-CAM's by our DFT code. These values leave out spin–orbit coupling, which hardly changes the ground state's gap. DD-RSH-CAM's share of exact exchange falls from 100% at short range to 8% at long range, which is the inverse of the crystal's electronic permittivity, and is half way between at 0.4 Å. Where a band edge is made of d levels whose shell isn't full, DD-RSH-CAM's gap can be far too wide: by 1 to 3 eV in the monoxides from MnO to NiO (Liu et al., 2020, J. Phys.: Condens. Matter 32, 015502). In our tests it is 0.7 eV too wide in TiO₂, whose shell is empty, and in LiCoO₂, whose cobalt has no moment, it is 6.5 eV where HSE06 gives 4.2."], "caution": "Some of these results are doubtful; see the notes after them.", "values": {"stable_charges": null, "transition_levels": null}, "structure": {"cell": {"a": 10.36, "b": 14.264, "c": 3.327}, "sites": [["Ni", "2a", 0, 0, 0], ["Ni", "4g", 0.1484, 0.2681, 0], ["Ta", "4h", 0.1888, 0.8742, 0.5], ["S", "4g", 0.015, 0.8455, 0], ["S", "4g", 0.2122, -0.0002, 0], ["S", "4h", 0.0788, 0.3604, 0.5], ["S", "4h", 0.2321, 0.7086, 0.5]], "relaxed_in": "r²SCAN", "starting_structure": "a measured one from the Crystallography Open Database"}, "ground_state": {"method": "r²SCAN", "program": "our DFT code", "energy_above_hull_meV_per_atom": 0, "magnetic_order": "none"}, "notes_on_the_results": {"notes": ["Charges from +1 to −1 were calculated, in a supercell of 78 atoms whose images lie 10.0 Å apart. There, at one mean-value k-point, away from Γ, VASP relaxed twelve defect structures with PBEsol, and then, with r²SCAN, the best at each charge that the defect held. A relaxation stops, often at its first step in the second functional, once it is predicted to gain under 4 meV more in the first or 8 meV in the second, and that gain is counted. One that runs out of steps may have up to 50 meV left. The size correction (after Kumagai and Oba) uses a static permittivity of 12.1 to 17.7 by axis. Of three sites it is on the one that is lowest at a charge of +1, by 0.03 and 0.57 eV in PBEsol. Its other charges were started only there, and on another site its levels may differ. Of the four sites that S has, only three were calculated.", "Its levels in DD-RSH-CAM aren't settled, since not every run finished soundly.", "Counting from the valence-band top, the study from r²SCAN's energies, in HSE06's gap of 1.1 eV, has (+1/0) at 0.65 eV. That puts (+1/0) 0.43 eV below HSE06's conduction-band bottom. That study's energy at a charge of 0 isn't plain r²SCAN's, whose self-interaction tends to spread a carrier. The trapped electron's energy is taken from its orbital, as calculated in the same structure without that carrier. Not all of that study's levels are settled.", "These further numbers aren't settled. By DD-RSH-CAM's own states, at +1 and 0, (+1/0) lies 4.17 eV inside the valence band, and the charge is 0 throughout the gap. A level so far inside a band says little of the defect, since one of its two states is then far from the lowest at its charge.", "The remaining notes are on the crystal's structure and ground state.", "At its size, the gap in r²SCAN is typically 20 to 40% too narrow, by our tests, and can be under half the real one."]}, "run_times": {"this_property": ["Our DFT code, r²SCAN DFPT permittivity and Born charges with their ground state (26 atoms, 60 k-points, 144-point k-mesh for the density and further k-points of its own for the field's response): 4.7 min on 16 vCPUs (AMD EPYC).", "Our DFT code, RPA@r²SCAN dielectric matrix at one q-point with its ground state (26 atoms, 3 k-points, 2,051 empty bands, 150 eV screening cutoff): 2.3 min on 16 vCPUs (AMD EPYC).", "Our DFT code, DD-RSH-CAM single point, 2 runs (26 atoms, 32 k-points): 4.1 to 4.2 min each on 32 vCPUs (AMD EPYC).", "Our DFT code, DD-RSH-CAM's screened stand-in single point with band energies (26 atoms, 32 k-points, bands at 6 k-points): 6.5 min on 32 vCPUs (AMD EPYC).", "Our DFT code, HSE06 single point with band energies (26 atoms, 32 k-points, bands at 6 k-points): 5.5 min on 32 vCPUs (AMD EPYC).", "Our DFT code, HSE06 single point (26 atoms, 32 k-points): 3.2 min on 32 vCPUs (AMD EPYC).", "Our DFT code, r²SCAN single point with band energies (26 atoms, 40 k-points, bands at 4 k-points): 34 s on 4 vCPUs (AMD EPYC).", "Our DFT code, r²SCAN DFPT Γ-point phonons, permittivity and Born charges with their ground state (26 atoms, 60 k-points, 144-point k-mesh for the density and further k-points of its own for the field's response): 17 s on one H100 GPU.", "pydefect, finite-size charge corrections, 18 runs: 2 to 7 s each on 4 vCPUs (AMD EPYC), summing to 56 s.", "Its runs, timed or not, include those on the perfect crystal, and the semilocal search for the defect's structures."]}}